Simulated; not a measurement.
{"formula": "LaAgW2O8", "space_group": "P-1", "property": "dielectric response", "method": {"name": "r²SCAN perturbation theory, at 0 K", "program": "dft"}, "notes": ["The indices and the reflectance, at normal incidence, hold well below the gap and above the vibrations, and the polarisability is by Clausius and Mossotti's relation. A single permittivity is a mean over directions, and the single index and the reflectance follow from the mean electronic permittivity. The principal indices are listed lowest first, and the birefringence is their spread.", "Tensors have x along a and y in the plane of a and b, and a Born tensor is that of the atom at its site's listed position, with a row for each direction of the field. An element's sites are numbered in the structure's order.", "The listed frequencies are harmonic, at Γ and transverse, with each degenerate set given once. Stability away from Γ wasn't calculated.", "The values leave out spin–orbit coupling.", "The remaining notes are on the crystal's structure and ground state.", "r²SCAN puts Cu's and Ag's filled d levels too high, so such a compound's gap is typically 0.8 to 1.5 eV too narrow, and can close."], "caution": "Some of these results are doubtful; see the notes after them.", "values": {"static_permittivity": null, "electronic_permittivity": 4.6, "ionic_permittivity": null, "refractive_index": 2.14, "principal_refractive_indices": [2.029, 2.172, 2.226], "birefringence": 0.197, "reflectance_below_the_gap": 0.132, "electronic_polarisability_Å3_per_formula_unit": 21.6, "static_permittivity_tensor": null, "electronic_permittivity_tensor": [[4.72, -0.03, 0.03], [-0.03, 4.12, -0.03], [0.03, -0.03, 4.95]], "born_charges_e": [{"site": "Ag", "mean": 1.32, "tensor": [[1.3, -0.15, 0.05], [-0.06, 0.96, 0.13], [-0.02, 0.09, 1.7]]}, {"site": "La", "mean": 4.93, "tensor": [[4.14, 1.04, 0.07], [-0.36, 4.35, -0.56], [0.32, -0.01, 6.3]]}, {"site": "W", "mean": 5.62, "tensor": [[6.15, 0.02, 0.37], [0.15, 5.35, -0.01], [-0.18, -0.33, 5.36]]}, {"site": "O1", "mean": -2.48, "tensor": [[-3.04, 0.74, 1.06], [0.62, -2.03, 0.48], [1.16, 0.49, -2.35]]}, {"site": "O2", "mean": -1.99, "tensor": [[-1.3, -0.52, -0.75], [-0.29, -2.46, -1.47], [-0.53, -1.36, -2.2]]}, {"site": "O3", "mean": -2.14, "tensor": [[-1.77, 0.34, -1.31], [0.48, -1.82, 1.21], [-1.19, 0.96, -2.84]]}, {"site": "O4", "mean": -2.13, "tensor": [[-2.75, -1.01, 0.58], [-0.76, -1.69, 0], [0.59, 0.19, -1.97]]}], "infrared_active_frequencies_cm-1": [19, 51, 94, 114, 142, 151, 209, 233, 249, 273, 328, 364, 396, 430, 566, 688, 797, 875], "permittivity_that_each_adds": null, "other_optical_frequencies_cm-1": [91, 110, 134, 186, 218, 256, 269, 332, 396, 493, 547, 675, 695, 782, 896], "highest_polar_longitudinal_frequency_cm-1": 917}, "structure": {"cell": {"a": 5.18, "b": 5.892, "c": 6.502, "alpha": 64.84, "beta": 68.47, "gamma": 87.22}, "sites": [["Ag", "1a", 0, 0, 0], ["La", "1e", 0.5, 0.5, 0], ["W", "2i", 0.2646, 0.8291, 0.4765], ["O", "2i", 0.1253, 0.1806, 0.3197], ["O", "2i", 0.2452, 0.7314, 0.2601], ["O", "2i", 0.2888, 0.5386, 0.7112], ["O", "2i", 0.38, -0.0207, 0.7091]], "relaxed_in": "r²SCAN", "starting_structure": "a calculated one from the Alexandria database"}, "ground_state": {"method": "r²SCAN", "program": "dft", "energy_above_hull_meV_per_atom": 33, "magnetic_order": "none"}, "notes_on_the_results": {"notes": ["The static permittivity is too unsure to count as a result. A polar vibration, at 19 cm⁻¹, is too near zero to tell whether the crystal would distort, since for such a vibration a real frequency under 20 cm⁻¹ can't be told from an imaginary one. As calculated, the static permittivity would be principal values of 13.0, 16.3 and 101, with a mean of 43.5. The polar vibrations' mean frequency, weighted by what each adds and taken over inverse squares, is only roughly 23 cm⁻¹.", "The lowest optical vibration's kinetic energy is 52% Ag, 18% La, 16% W and 14% O, and the highest one's 96% O.", "The structure's symmetry forbids piezoelectricity.", "The remaining notes are on the crystal's structure and ground state.", "The crystal lies 33 meV per atom above another structure of this formula, one built by analogy with a form of GdAgW₂O₈, in space group C2/m."], "on_the_method": {"known_error": "In our tests against measurements, in r²SCAN, electronic permittivities under 5, in transition metals' compounds, were typically 10% off (4 crystals)."}}, "run_times": {"this_property": ["r²SCAN DFPT Γ-point phonons, permittivity and Born charges with their ground state (12 atoms, 96 k-points, further k-points of its own for the field's response): 63 s on 16 vCPUs (Intel Xeon).", "r²SCAN DFPT Γ-point phonons with their ground state (12 atoms, 392 k-points): 2.5 min on 16 vCPUs (Intel Xeon).", "Together these used 57 vCPU-minutes."]}}